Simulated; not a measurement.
{"formula": "Ta4ZnGa", "space_group": "P4/mcc", "property": "Bader charges", "method": {"name": "r²SCAN, with Bader's analysis of the density", "program": "our DFT code", "known_error": "In our tests on over 100 crystals, our DFT code's and VASP's mean charges of an element differed by 0.01 e in the median, and by about 0.3 e at most, in perchlorates, where our DFT code's match a calculation with all the electrons."}, "notes": ["A Bader charge is not an oxidation state: in a salt it's usually smaller, and in an alloy it also counts how the atoms share the space.", "Our own script averages the atoms' charges, and gives any maximum of the density on a bond between two like atoms of a non-metal or metalloid to those atoms.", "Electrons between the atoms, as in an electride, count as an atom's unless the density has a maximum there.", "The values leave out spin–orbit coupling."], "structure": {"cell": {"a": 6.276, "c": 5.059}, "sites": [["Ta", "8m", 0.1538, 0.3417, 0], ["Zn", "2a", 0, 0, 0.25], ["Ga", "2c", 0.5, 0.5, 0.25]], "relaxed_in": "r²SCAN", "starting_structure": "a calculated one from the Alexandria database"}, "values": {"mean_charges_e": {"Ta": 0.58, "Zn": -1.14, "Ga": -1.18}, "mean_basin_volumes_Å3": {"Ta": 17.1, "Zn": 15.0, "Ga": 16.3}}, "ground_state": {"method": "r²SCAN", "program": "our DFT code", "energy_above_hull_meV_per_atom": 34, "magnetic_order": "none"}, "run_times": {"this_property": ["Our DFT code, r²SCAN single point with Bader charges (12 atoms, 432 k-points): 47 s on 4 vCPUs (AMD EPYC)."]}}